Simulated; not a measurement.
{"formula": "BaCo(SeO3)2", "space_group": "C2/c", "property": "Bader charges", "method": {"name": "r²SCAN+U (U = 2.3 eV on Co), with Bader's analysis of the density", "program": "our DFT code", "known_error": "In our tests on over 100 crystals, our DFT code's and VASP's mean charges of an element differed by 0.01 e in the median, and by about 0.3 e at most, in perchlorates, where our DFT code's match a calculation with all the electrons."}, "notes": ["A Bader charge is not an oxidation state: in a salt it's usually smaller, and in an alloy it also counts how the atoms share the space.", "Our own script averages the atoms' charges, and gives any maximum of the density on a bond between two like atoms of a non-metal or metalloid to those atoms.", "The remaining notes are on the crystal's structure and ground state.", "In our tests on oxides, the gap in r²SCAN with a U missed measured ones by 0.5 eV on average, and was about as often too wide as too narrow.", "r²SCAN+U can choose the wrong magnetic order, or give one to a crystal that really has none."], "caution": "The crystal's structure or ground state is in some doubt; see the notes after the results.", "values": {"mean_charges_e": {"Ba": 1.7, "Co": 1.37, "Se": 2.02, "O": -1.19}, "mean_basin_volumes_Å3": {"Ba": 25.1, "Co": 11.3, "Se": 15.4, "O": 16.2}}, "structure": {"cell": {"a": 7.894, "b": 5.291, "c": 15.915, "beta": 95.13}, "sites": [["Ba", "4e", 0, 0.0238, 0.25], ["Co", "4a", 0, 0, 0], ["Se", "8f", 0.1492, 0.4994, 0.4074], ["O", "8f", 0.0386, 0.2232, 0.9034], ["O", "8f", 0.0094, 0.2831, 0.0844], ["O", "8f", 0.1843, 0.4678, 0.3057]], "relaxed_in": "r²SCAN+U (U = 2.3 eV on Co)", "starting_structure": "a calculated one from the Open Quantum Materials Database"}, "ground_state": {"method": "r²SCAN+U", "program": "our DFT code", "energy_above_hull_meV_per_atom": 44, "magnetic_order": "antiferromagnetic"}, "notes_on_the_results": {"notes": ["The remaining notes are on the crystal's structure and ground state.", "The crystal lies 44 meV per atom above another structure of this formula, one from the Materials Project in space group Pnma."]}, "run_times": {"this_property": ["Our DFT code, r²SCAN+U single point with Bader charges (40 atoms, 64 k-points, spin-polarised): 2.2 min on 16 vCPUs (AMD EPYC)."]}}